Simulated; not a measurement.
{"formula": "CsTaNiS3", "space_group": "P2_1/m", "property": "band gap", "method": {"name": "HSE06, without phonons or spin–orbit coupling, but for the values that name the coupling", "program": "dft", "known_error": "In our tests HSE06 closed several narrow gaps, of up to 0.3 eV, and an optical one of 0.75 eV. A zero can also be false where the real crystal has a lower symmetry."}, "notes": ["The calculation keeps the crystal's symmetry, so it could miss a gap that needs orbitals or charges to order, or atoms to pair."], "caution": "The crystal's structure or ground state is in some doubt; see the notes after the results.", "structure": {"cell": {"a": 8.907, "b": 3.589, "c": 9.533, "beta": 116.98}, "sites": [["Cs", "2e", 0.0176, 0.25, 0.2652], ["Ni", "2e", 0.522, 0.25, 0.6126], ["Ta", "2e", 0.4709, 0.25, 0.1729], ["S", "2e", 0.3485, 0.25, 0.8672], ["S", "2e", 0.6511, 0.25, 0.447], ["S", "2e", 0.732, 0.25, 0.8565]], "relaxed_in": "r²SCAN", "starting_structure": "a guess, made by putting other elements into another crystal's structure, and relaxing or resizing it with learned potentials"}, "values": {"band_gap_eV": 0.0, "band_gap_with_spin_orbit_eV": 0.0}, "ground_state": {"method": "r²SCAN", "program": "dft", "energy_above_hull_meV_per_atom": 15, "band_gap_eV": 0.0, "band_gap_with_spin_orbit_eV": 0.0, "magnetic_order": "none"}, "notes_on_the_results": {"notes": ["The bands touch, cross or nearly do, so any gap is under 0.05 eV.", "The band edges aren't followed once the gap has closed, so how far the bands overlap or have crossed is unknown.", "When HSE06 is made self-consistent with spin–orbit coupling, any gap is still under 0.05 eV.", "The remaining notes are on the crystal's structure and ground state.", "The ground state's bands, in r²SCAN, touch or overlap only slightly, and that functional can close a real gap."]}, "run_times": {"this_property": ["HSE06 single point with band energies (12 atoms, 72 k-points, bands at 5 k-points): 31 s on 16 vCPUs (Intel Xeon).", "HSE06 single point (12 atoms, 72 k-points): 22 s on 16 vCPUs (AMD EPYC).", "HSE06+SOC single point with band energies (12 atoms, 72 k-points, bands at 4 k-points): 4.9 min on 32 vCPUs (Intel Xeon).", "Together these used 2.9 vCPU-hours."]}}